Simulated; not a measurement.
{"material": "amorphous La₀.₈Sm₀.₂O₁.₅ on 4H-SiC", "family": "amorphous insulators on GaN and silicon carbide", "design": {"channel": "4H-SiC", "host": "La", "guest": "Sm", "share": 0.2, "nitrogen": 0}, "what": "one periodic stack of partly crystallised La₀.₈Sm₀.₂O₁.₅ and 4H-SiC(0001), with two interfaces", "formula": "La27Sm7C120H24O63Si120", "method": "Quenched from the melt with the learned potential PET-MAD, and partly relaxed in r²SCAN (our DFT code) with the channel's inner planes held. The barriers use this stack's line-up, HSE06 edges for the channel, and dielectric-dependent PBE0 edges for the vibrating glass. The channel is two mirrored halves, whose backs are capped with hydrogen and face each other across a gap.", "check_against_measurements": {"summary": "Barriers for holes were compared with 18 photoemission values from three groups, mostly of simple oxides on GaN. A change of insulator within one group's values was 0.63 eV off, against 1.03 eV for predicting no change, but among the metal oxides alone it was hardly better than predicting no change. Barriers for electrons failed the same check (1.6 eV off, no better than no change), and oxynitrides, the interface's own dipole and the other properties are unchecked.", "properties": {"barrier for holes": {"bar": "missed, with an error in a change of 0.63 eV, where 0.5 was allowed and predicting no change gives 1.03", "least_change_taken_as_resolved": "0.65 eV"}}, "failed": {"barrier for electrons": "an error in a change of 1.63 eV, against a bar of 0.50 and 1.60 for predicting no change"}}, "known_limit": "Against 12 measured cases on GaN and SiC, ten of this method's conduction edges were within about 0.8 eV, as often high as low. MgO's was about 3 eV too low, and that of an oxide of Al and Ti 1.5 eV too high. So a change in the barrier for electrons between insulators was no better than predicting none. Where our DFT code holds a lanthanide's 4f shell in the core, it uses pslibrary's PAW files with an added f projector. That projector was set by agreement with VASP, so a repeat in VASP isn't wholly independent.", "caveats": ["The learned potential treated Sm as Y. DFT has Sm with its 4f shell in the core, so the edges leave out any 4f levels.", "By our own rule, a cell is partly crystallised if its cations' strongest Bragg peak is over half a perfect crystal's. Glassy ones have 0.15 to 0.4 of it, and some lie between.", "The hybrid's gaps of these glasses can miss those of real films by about 2 eV either way. Silica's is 9.9 eV against a measured 8.9 (Afanas'ev and Stesmans, 2000), and MgO's barriers on GaN are 2.3 eV for holes and 0.1 for electrons, against a measured 1.2 and 2.8 (Supardan and colleagues, 2019)."], "caution": "Some of these results are doubtful; see the notes after them.", "quench_ps": 13.8, "partly_crystallised": true, "strongest_bragg_peak_of_the_cations": 0.718, "barriers_ev": {"electrons": 0.625, "holes": 1.506}, "r2scan_gap_at_one_k_point_ev": 1.702, "largest_force_left_ev_angstrom": 0.123, "structure_from_learned_potential": {"lattice_angstrom": [[9.228, 5.328, 0.0], [-9.228, 5.328, 0.0], [0.0, 0.0, 45.871]], "sites_fractional": [["Si", 0.9999, 0.4989, 0.5913], ["Si", 0.165, 0.8327, 0.5991], ["Si", 0.9954, 0.001, 0.5975], ["Si", 0.1651, 0.3327, 0.5977], ["Si", 0.3301, 0.6614, 0.5975], ["Si", 0.3325, 0.1671, 0.5996], ["Si", 0.4959, 0.5001, 0.5984], ["Si", 0.6662, 0.8362, 0.5999], ["Si", 0.5, 0.0045, 0.5985], ["Si", 0.669, 0.3375, 0.5993], ["Si", 0.8353, 0.6704, 0.5975], ["Si", 0.8317, 0.1709, 0.5982], ["C", 0.1674, 0.6691, 0.5833], ["C", 0.3309, 0.9998, 0.5848], ["C", 0.166, 0.166, 0.5843], ["C", 0.3312, 0.4982, 0.583], ["C", 0.4983, 0.8338, 0.5852], ["C", 0.4998, 0.3338, 0.5852], ["C", 0.666, 0.6684, 0.5849], ["C", 0.8299, 0.0019, 0.5841], ["C", 0.6659, 0.1703, 0.5841], ["C", 0.8324, 0.502, 0.5832], ["C", 0.0011, 0.8358, 0.584], ["C", 0.9993, 0.3317, 0.5827], ["Si", 0.1672, 0.6676, 0.5421], ["Si", 0.3326, 0.0, 0.5433], ["Si", 0.167, 0.1665, 0.543], ["Si", 0.3332, 0.4996, 0.5425], ["Si", 0.5002, 0.8335, 0.5434], ["Si", 0.4997, 0.333, 0.5434], ["Si", 0.6664, 0.6674, 0.5433], ["Si", 0.8322, 1.0, 0.543], ["Si", 0.6662, 0.1672, 0.543], ["Si", 0.8326, 0.5, 0.542], ["Si", 0.0005, 0.8341, 0.5428], ["Si", 0.9998, 0.3326, 0.5418], ["C", 0.1667, 0.5, 0.5289], ["C", 0.3333, 0.8333, 0.5289], ["C", 0.1667, 1.0, 0.5289], ["C", 0.3333, 0.3333, 0.5289], ["C", 0.5, 0.6667, 0.5289], ["C", 0.5, 0.1667, 0.5289], ["C", 0.6667, 0.5, 0.5289], ["C", 0.8333, 0.8333, 0.5289], ["C", 0.6667, 1.0, 0.5289], ["C", 0.8333, 0.3333, 0.5289], ["C", 0.0, 0.6667, 0.5289], ["C", 0.0, 0.1667, 0.5289], ["Si", 0.1667, 0.5, 0.4876], ["Si", 0.3333, 0.8333, 0.4876], ["Si", 0.1667, 1.0, 0.4876], ["Si", 0.3333, 0.3333, 0.4876], ["Si", 0.5, 0.6667, 0.4876], ["Si", 0.5, 0.1667, 0.4876], ["Si", 0.6667, 0.5, 0.4876], ["Si", 0.8333, 0.8333, 0.4876], ["Si", 0.6667, 1.0, 0.4876], ["Si", 0.8333, 0.3333, 0.4876], ["Si", 0.0, 0.6667, 0.4876], ["Si", 0.0, 0.1667, 0.4876], ["C", 0.1667, 0.6667, 0.4739], ["C", 0.3333, 0.0, 0.4739], ["C", 0.1667, 0.1667, 0.4739], ["C", 0.3333, 0.5, 0.4739], ["C", 0.5, 0.8333, 0.4739], ["C", 0.5, 0.3333, 0.4739], ["C", 0.6667, 0.6667, 0.4739], ["C", 0.8333, 0.0, 0.4739], ["C", 0.6667, 0.1667, 0.4739], ["C", 0.8333, 0.5, 0.4739], ["C", 0.0, 0.8333, 0.4739], ["C", 0.0, 0.3333, 0.4739], ["Si", 0.1667, 0.6667, 0.4327], ["Si", 0.3333, 0.0, 0.4327], ["Si", 0.1667, 0.1667, 0.4327], ["Si", 0.3333, 0.5, 0.4327], ["Si", 0.5, 0.8333, 0.4327], ["Si", 0.5, 0.3333, 0.4327], ["Si", 0.6667, 0.6667, 0.4327], ["Si", 0.8333, 0.0, 0.4327], ["Si", 0.6667, 0.1667, 0.4327], ["Si", 0.8333, 0.5, 0.4327], ["Si", 0.0, 0.8333, 0.4327], ["Si", 0.0, 0.3333, 0.4327], ["C", 1.0, 0.5, 0.4191], ["C", 0.1667, 0.8333, 0.4191], ["C", 0.0, 0.0, 0.4191], ["C", 0.1667, 0.3333, 0.4191], ["C", 0.3333, 0.6667, 0.4191], ["C", 0.3333, 0.1667, 0.4191], ["C", 0.5, 0.5, 0.4191], ["C", 0.6667, 0.8333, 0.4191], ["C", 0.5, 1.0, 0.4191], ["C", 0.6667, 0.3333, 0.4191], ["C", 0.8333, 0.6667, 0.4191], ["C", 0.8333, 0.1667, 0.4191], ["Si", 1.0, 0.5, 0.3779], ["Si", 0.1667, 0.8333, 0.3779], ["Si", 0.0, 0.0, 0.3779], ["Si", 0.1667, 0.3333, 0.3779], ["Si", 0.3333, 0.6667, 0.3779], ["Si", 0.3333, 0.1667, 0.3779], ["Si", 0.5, 0.5, 0.3779], ["Si", 0.6667, 0.8333, 0.3779], ["Si", 0.5, 1.0, 0.3779], ["Si", 0.6667, 0.3333, 0.3779], ["Si", 0.8333, 0.6667, 0.3779], ["Si", 0.8333, 0.1667, 0.3779], ["C", 0.1667, 0.6667, 0.3641], ["C", 0.3333, 0.0, 0.3641], ["C", 0.1667, 0.1667, 0.3641], ["C", 0.3333, 0.5, 0.3641], ["C", 0.5, 0.8333, 0.3641], ["C", 0.5, 0.3333, 0.3641], ["C", 0.6667, 0.6667, 0.3641], ["C", 0.8333, 0.0, 0.3641], ["C", 0.6667, 0.1667, 0.3641], ["C", 0.8333, 0.5, 0.3641], ["C", 0.0, 0.8333, 0.3641], ["C", 0.0, 0.3333, 0.3641], ["H", 0.1667, 0.6667, 0.3408], ["H", 0.3333, 0.0, 0.3408], ["H", 0.1667, 0.1667, 0.3408], ["H", 0.3333, 0.5, 0.3408], ["H", 0.5, 0.8333, 0.3408], ["H", 0.5, 0.3333, 0.3408], ["H", 0.6667, 0.6667, 0.3408], ["H", 0.8333, 0.0, 0.3408], ["H", 0.6667, 0.1667, 0.3408], ["H", 0.8333, 0.5, 0.3408], ["H", 0.0, 0.8333, 0.3408], ["H", 0.0, 0.3333, 0.3408], ["Si", 0.0023, 0.5023, 0.9989], ["Si", 0.1706, 0.8354, 0.9999], ["Si", 0.0049, 0.0015, 0.9989], ["Si", 0.1681, 0.3348, 0.9977], ["Si", 0.3301, 0.6671, 0.0002], ["Si", 0.3424, 0.1678, 0.0003], ["Si", 0.5015, 0.5009, 0.9994], ["Si", 0.6648, 0.8332, 0.9984], ["Si", 0.5004, 0.9988, 0.0066], ["Si", 0.6698, 0.3328, 0.999], ["Si", 0.8337, 0.668, 0.9986], ["Si", 0.834, 0.1634, 0.999], ["C", 0.1657, 0.6671, 0.0143], ["C", 0.3342, 0.0, 0.0154], ["C", 0.1719, 0.1691, 0.0126], ["C", 0.3334, 0.5002, 0.0131], ["C", 0.5003, 0.831, 0.0146], ["C", 0.5052, 0.3359, 0.0137], ["C", 0.6677, 0.6686, 0.0129], ["C", 0.8344, 0.9983, 0.0128], ["C", 0.6699, 0.1674, 0.0141], ["C", 0.8345, 0.5009, 0.0128], ["C", 0.0015, 0.8337, 0.0131], ["C", 0.0003, 0.3328, 0.0124], ["Si", 0.1658, 0.6663, 0.0549], ["Si", 0.3329, 0.9998, 0.056], ["Si", 0.1676, 0.1675, 0.0542], ["Si", 0.3328, 0.4994, 0.0543], ["Si", 0.5002, 0.8325, 0.0556], ["Si", 0.5011, 0.3343, 0.0547], ["Si", 0.6672, 0.6673, 0.0543], ["Si", 0.8337, 0.9995, 0.0543], ["Si", 0.6676, 0.1673, 0.0554], ["Si", 0.8335, 0.5005, 0.0543], ["Si", 0.9998, 0.8331, 0.0544], ["Si", 0.0004, 0.3333, 0.0541], ["C", 0.1667, 0.5, 0.0685], ["C", 0.3333, 0.8333, 0.0685], ["C", 0.1667, 1.0, 0.0685], ["C", 0.3333, 0.3333, 0.0685], ["C", 0.5, 0.6667, 0.0685], ["C", 0.5, 0.1667, 0.0685], ["C", 0.6667, 0.5, 0.0685], ["C", 0.8333, 0.8333, 0.0685], ["C", 0.6667, 1.0, 0.0685], ["C", 0.8333, 0.3333, 0.0685], ["C", 0.0, 0.6667, 0.0685], ["C", 0.0, 0.1667, 0.0685], ["Si", 0.1667, 0.5, 0.1098], ["Si", 0.3333, 0.8333, 0.1098], ["Si", 0.1667, 1.0, 0.1098], ["Si", 0.3333, 0.3333, 0.1098], ["Si", 0.5, 0.6667, 0.1098], ["Si", 0.5, 0.1667, 0.1098], ["Si", 0.6667, 0.5, 0.1098], ["Si", 0.8333, 0.8333, 0.1098], ["Si", 0.6667, 1.0, 0.1098], ["Si", 0.8333, 0.3333, 0.1098], ["Si", 0.0, 0.6667, 0.1098], ["Si", 0.0, 0.1667, 0.1098], ["C", 0.1667, 0.6667, 0.1235], ["C", 0.3333, 0.0, 0.1235], ["C", 0.1667, 0.1667, 0.1235], ["C", 0.3333, 0.5, 0.1235], ["C", 0.5, 0.8333, 0.1235], ["C", 0.5, 0.3333, 0.1235], ["C", 0.6667, 0.6667, 0.1235], ["C", 0.8333, 0.0, 0.1235], ["C", 0.6667, 0.1667, 0.1235], ["C", 0.8333, 0.5, 0.1235], ["C", 0.0, 0.8333, 0.1235], ["C", 0.0, 0.3333, 0.1235], ["Si", 0.1667, 0.6667, 0.1647], ["Si", 0.3333, 0.0, 0.1647], ["Si", 0.1667, 0.1667, 0.1647], ["Si", 0.3333, 0.5, 0.1647], ["Si", 0.5, 0.8333, 0.1647], ["Si", 0.5, 0.3333, 0.1647], ["Si", 0.6667, 0.6667, 0.1647], ["Si", 0.8333, 0.0, 0.1647], ["Si", 0.6667, 0.1667, 0.1647], ["Si", 0.8333, 0.5, 0.1647], ["Si", 0.0, 0.8333, 0.1647], ["Si", 0.0, 0.3333, 0.1647], ["C", 1.0, 0.5, 0.1783], ["C", 0.1667, 0.8333, 0.1783], ["C", 0.0, 0.0, 0.1783], ["C", 0.1667, 0.3333, 0.1783], ["C", 0.3333, 0.6667, 0.1783], ["C", 0.3333, 0.1667, 0.1783], ["C", 0.5, 0.5, 0.1783], ["C", 0.6667, 0.8333, 0.1783], ["C", 0.5, 1.0, 0.1783], ["C", 0.6667, 0.3333, 0.1783], ["C", 0.8333, 0.6667, 0.1783], ["C", 0.8333, 0.1667, 0.1783], ["Si", 1.0, 0.5, 0.2196], ["Si", 0.1667, 0.8333, 0.2196], ["Si", 0.0, 0.0, 0.2196], ["Si", 0.1667, 0.3333, 0.2196], ["Si", 0.3333, 0.6667, 0.2196], ["Si", 0.3333, 0.1667, 0.2196], ["Si", 0.5, 0.5, 0.2196], ["Si", 0.6667, 0.8333, 0.2196], ["Si", 0.5, 1.0, 0.2196], ["Si", 0.6667, 0.3333, 0.2196], ["Si", 0.8333, 0.6667, 0.2196], ["Si", 0.8333, 0.1667, 0.2196], ["C", 0.1667, 0.6667, 0.2333], ["C", 0.3333, 0.0, 0.2333], ["C", 0.1667, 0.1667, 0.2333], ["C", 0.3333, 0.5, 0.2333], ["C", 0.5, 0.8333, 0.2333], ["C", 0.5, 0.3333, 0.2333], ["C", 0.6667, 0.6667, 0.2333], ["C", 0.8333, 0.0, 0.2333], ["C", 0.6667, 0.1667, 0.2333], ["C", 0.8333, 0.5, 0.2333], ["C", 0.0, 0.8333, 0.2333], ["C", 0.0, 0.3333, 0.2333], ["H", 0.1667, 0.6667, 0.2566], ["H", 0.3333, 0.0, 0.2566], ["H", 0.1667, 0.1667, 0.2566], ["H", 0.3333, 0.5, 0.2566], ["H", 0.5, 0.8333, 0.2566], ["H", 0.5, 0.3333, 0.2566], ["H", 0.6667, 0.6667, 0.2566], ["H", 0.8333, 0.0, 0.2566], ["H", 0.6667, 0.1667, 0.2566], ["H", 0.8333, 0.5, 0.2566], ["H", 0.0, 0.8333, 0.2566], ["H", 0.0, 0.3333, 0.2566], ["O", 0.4502, 0.3997, 0.7859], ["O", 0.4854, 0.3877, 0.6905], ["O", 0.8471, 0.6682, 0.6328], ["La", 0.411, 0.6004, 0.7929], ["O", 0.0212, 0.0912, 0.7992], ["O", 0.0918, 0.7798, 0.748], ["O", 0.672, 0.714, 0.902], ["La", 0.8536, 0.6995, 0.7336], ["O", 0.331, 0.1622, 0.6356], ["O", 0.1647, 0.3346, 0.9618], ["O", 0.6892, 0.2699, 0.8048], ["O", 0.0272, 0.8637, 0.9038], ["Sm", 0.3222, 0.9868, 0.7391], ["La", 0.0626, 0.2059, 0.7389], ["O", 0.8155, 0.8587, 0.7004], ["O", 0.9563, 0.3319, 0.8666], ["O", 0.8259, 0.9256, 0.8544], ["O", 0.33, 0.6798, 0.9655], ["O", 0.1293, 0.7607, 0.8518], ["O", 0.6536, 0.448, 0.8603], ["O", 0.5711, 0.6171, 0.8304], ["O", 0.4018, 0.405, 0.9091], ["O", 0.9833, 0.9968, 0.633], ["O", 0.2738, 0.4335, 0.7386], ["La", 0.8369, 0.9375, 0.9274], ["Sm", 0.7467, 0.275, 0.7557], ["O", 0.8333, 0.6676, 0.9626], ["O", 0.3264, 0.0028, 0.7919], ["O", 0.8382, 0.1871, 0.6332], ["O", 0.648, 0.8348, 0.963], ["O", 0.9669, 0.3609, 0.7411], ["Sm", 0.5394, 0.0288, 0.8012], ["La", 0.6679, 0.6387, 0.6673], ["O", 0.5354, 0.1892, 0.733], ["O", 0.7175, 0.4716, 0.7546], ["O", 0.5011, 0.0164, 0.6338], ["Sm", 0.4283, 0.4405, 0.8619], ["La", 0.699, 0.259, 0.8671], ["Sm", 0.4645, 0.3591, 0.7375], ["La", 0.6796, 0.493, 0.8053], ["O", 0.8841, 0.7269, 0.8131], ["Sm", 0.8348, 0.04, 0.665], ["O", 0.1565, 0.3304, 0.6326], ["O", 0.2649, 0.1656, 0.8569], ["La", 0.1716, 0.5911, 0.7359], ["O", 0.8188, 0.1513, 0.9635], ["O", 0.3905, 0.8194, 0.7482], ["O", 0.3104, 0.6428, 0.6325], ["La", 0.4318, 0.6296, 0.9291], ["O", 0.5454, 0.8399, 0.815], ["O", 0.1855, 0.8477, 0.965], ["O", 0.6516, 0.0349, 0.6897], ["O", 0.0641, 0.1667, 0.69], ["La", 0.0304, 0.1625, 0.8565], ["O", 0.1678, 0.5959, 0.6865], ["La", 0.7868, 0.8882, 0.8015], ["O", 0.1873, 0.609, 0.8], ["Sm", 0.0177, 0.7005, 0.9363], ["La", 0.6339, 0.4472, 0.9274], ["O", 0.5111, 0.1929, 0.9055], ["O", 0.3658, 0.1606, 0.9657], ["O", 0.254, 0.1538, 0.7476], ["O", 0.4846, 0.681, 0.6907], ["O", 0.7138, 0.0517, 0.7678], ["La", 0.5683, 0.8424, 0.8666], ["La", 0.9797, 0.5637, 0.6558], ["La", 0.1528, 0.5449, 0.8506], ["O", 0.0291, 0.1674, 0.9073], ["La", 0.855, 0.7144, 0.8678], ["La", 0.2933, 0.441, 0.6712], ["La", 0.946, 0.3216, 0.9272], ["La", 0.2631, 0.1847, 0.8024], ["O", 0.6651, 0.7233, 0.7631], ["O", 0.6711, 0.8424, 0.6359], ["O", 0.3242, 0.9852, 0.6909], ["La", 0.1181, 0.7788, 0.8002], ["O", 0.5137, 0.0342, 0.8496], ["O", 0.4848, 0.5023, 0.6336], ["O", 0.5041, 0.501, 0.964], ["O", 0.6725, 0.317, 0.9637], ["O", 0.8497, 0.5867, 0.6914], ["La", 0.1462, 0.0127, 0.6669], ["La", 0.2293, 0.1902, 0.9318], ["O", 0.243, 0.3928, 0.8312], ["O", 0.1571, 0.8162, 0.6351], ["La", 0.615, 0.8683, 0.7281], ["O", 0.3633, 0.6073, 0.8761], ["O", 0.6887, 0.3557, 0.6346], ["La", 0.5426, 0.0497, 0.939], ["O", 0.4122, 0.8665, 0.9055], ["O", 0.7286, 0.0949, 0.9059], ["La", 0.4001, 0.822, 0.6666], ["O", 0.0121, 0.0079, 0.9635], ["La", 0.3, 0.9746, 0.8765], ["O", 0.0071, 0.5101, 0.9633], ["O", 0.8723, 0.5101, 0.9072], ["La", 0.5494, 0.2004, 0.6724]]}, "structure_after_r2scan": {"lattice_angstrom": [[9.228, 5.328, 0.0], [-9.228, 5.328, 0.0], [0.0, 0.0, 45.871]], "sites_fractional": [["Si", 0.9998, 0.4987, 0.5868], ["Si", 0.1632, 0.8319, 0.5987], ["Si", 0.9949, 0.0003, 0.597], ["Si", 0.1647, 0.3318, 0.5971], ["Si", 0.3296, 0.6591, 0.597], ["Si", 0.331, 0.1657, 0.5995], ["Si", 0.4947, 0.4986, 0.5979], ["Si", 0.6646, 0.8347, 0.5996], ["Si", 0.4983, 0.0028, 0.5983], ["Si", 0.666, 0.3341, 0.5992], ["Si", 0.8345, 0.6711, 0.5974], ["Si", 0.8296, 0.171, 0.5981], ["C", 0.1663, 0.6677, 0.5831], ["C", 0.3299, 0.9986, 0.5847], ["C", 0.1651, 0.1654, 0.5841], ["C", 0.3305, 0.4969, 0.5826], ["C", 0.4969, 0.8325, 0.5851], ["C", 0.4989, 0.3328, 0.5851], ["C", 0.6651, 0.6672, 0.5848], ["C", 0.8292, 0.0021, 0.5842], ["C", 0.6642, 0.1687, 0.5839], ["C", 0.8323, 0.501, 0.5837], ["C", 0.9997, 0.8349, 0.5837], ["C", 0.9982, 0.3316, 0.5824], ["Si", 0.1679, 0.6683, 0.5415], ["Si", 0.3323, 0.0001, 0.5434], ["Si", 0.1673, 0.1664, 0.543], ["Si", 0.3335, 0.4992, 0.5424], ["Si", 0.5002, 0.8332, 0.5434], ["Si", 0.4991, 0.3321, 0.5435], ["Si", 0.6664, 0.6676, 0.5433], ["Si", 0.8317, 0.9999, 0.5431], ["Si", 0.6654, 0.1664, 0.543], ["Si", 0.8317, 0.4998, 0.5416], ["Si", 0.0003, 0.8344, 0.5428], ["Si", 0.9997, 0.3316, 0.5413], ["C", 0.1667, 0.5, 0.5289], ["C", 0.3333, 0.8333, 0.5289], ["C", 0.1667, 1.0, 0.5289], ["C", 0.3333, 0.3333, 0.5289], ["C", 0.5, 0.6667, 0.5289], ["C", 0.5, 0.1667, 0.5289], ["C", 0.6667, 0.5, 0.5289], ["C", 0.8333, 0.8333, 0.5289], ["C", 0.6667, 1.0, 0.5289], ["C", 0.8333, 0.3333, 0.5289], ["C", 0.0, 0.6667, 0.5289], ["C", 0.0, 0.1667, 0.5289], ["Si", 0.1667, 0.5, 0.4876], ["Si", 0.3333, 0.8333, 0.4876], ["Si", 0.1667, 1.0, 0.4876], ["Si", 0.3333, 0.3333, 0.4876], ["Si", 0.5, 0.6667, 0.4876], ["Si", 0.5, 0.1667, 0.4876], ["Si", 0.6667, 0.5, 0.4876], ["Si", 0.8333, 0.8333, 0.4876], ["Si", 0.6667, 1.0, 0.4876], ["Si", 0.8333, 0.3333, 0.4876], ["Si", 0.0, 0.6667, 0.4876], ["Si", 0.0, 0.1667, 0.4876], ["C", 0.1667, 0.6667, 0.4739], ["C", 0.3333, 0.0, 0.4739], ["C", 0.1667, 0.1667, 0.4739], ["C", 0.3333, 0.5, 0.4739], ["C", 0.5, 0.8333, 0.4739], ["C", 0.5, 0.3333, 0.4739], ["C", 0.6667, 0.6667, 0.4739], ["C", 0.8333, 0.0, 0.4739], ["C", 0.6667, 0.1667, 0.4739], ["C", 0.8333, 0.5, 0.4739], ["C", 0.0, 0.8333, 0.4739], ["C", 0.0, 0.3333, 0.4739], ["Si", 0.1667, 0.6667, 0.4327], ["Si", 0.3333, 0.0, 0.4327], ["Si", 0.1667, 0.1667, 0.4327], ["Si", 0.3333, 0.5, 0.4327], ["Si", 0.5, 0.8333, 0.4327], ["Si", 0.5, 0.3333, 0.4327], ["Si", 0.6667, 0.6667, 0.4327], ["Si", 0.8333, 0.0, 0.4327], ["Si", 0.6667, 0.1667, 0.4327], ["Si", 0.8333, 0.5, 0.4327], ["Si", 0.0, 0.8333, 0.4327], ["Si", 0.0, 0.3333, 0.4327], ["C", 1.0, 0.5, 0.4191], ["C", 0.1667, 0.8333, 0.4191], ["C", 0.0, 0.0, 0.4191], ["C", 0.1667, 0.3333, 0.4191], ["C", 0.3333, 0.6667, 0.4191], ["C", 0.3333, 0.1667, 0.4191], ["C", 0.5, 0.5, 0.4191], ["C", 0.6667, 0.8333, 0.4191], ["C", 0.5, 1.0, 0.4191], ["C", 0.6667, 0.3333, 0.4191], ["C", 0.8333, 0.6667, 0.4191], ["C", 0.8333, 0.1667, 0.4191], ["Si", 1.0, 0.5, 0.3779], ["Si", 0.1667, 0.8333, 0.3779], ["Si", 0.0, 0.0, 0.3779], ["Si", 0.1667, 0.3333, 0.3779], ["Si", 0.3333, 0.6667, 0.3779], ["Si", 0.3333, 0.1667, 0.3779], ["Si", 0.5, 0.5, 0.3779], ["Si", 0.6667, 0.8333, 0.3779], ["Si", 0.5, 1.0, 0.3779], ["Si", 0.6667, 0.3333, 0.3779], ["Si", 0.8333, 0.6667, 0.3779], ["Si", 0.8333, 0.1667, 0.3779], ["C", 0.1667, 0.6667, 0.3641], ["C", 0.3333, 0.0, 0.3641], ["C", 0.1667, 0.1667, 0.3641], ["C", 0.3333, 0.5, 0.3641], ["C", 0.5, 0.8333, 0.3641], ["C", 0.5, 0.3333, 0.3641], ["C", 0.6667, 0.6667, 0.3641], ["C", 0.8333, 0.0, 0.3641], ["C", 0.6667, 0.1667, 0.3641], ["C", 0.8333, 0.5, 0.3641], ["C", 0.0, 0.8333, 0.3641], ["C", 0.0, 0.3333, 0.3641], ["H", 0.1667, 0.6667, 0.3408], ["H", 0.3333, 0.0, 0.3408], ["H", 0.1667, 0.1667, 0.3408], ["H", 0.3333, 0.5, 0.3408], ["H", 0.5, 0.8333, 0.3408], ["H", 0.5, 0.3333, 0.3408], ["H", 0.6667, 0.6667, 0.3408], ["H", 0.8333, 0.0, 0.3408], ["H", 0.6667, 0.1667, 0.3408], ["H", 0.8333, 0.5, 0.3408], ["H", 0.0, 0.8333, 0.3408], ["H", 0.0, 0.3333, 0.3408], ["Si", 0.0026, 0.5009, 0.9991], ["Si", 0.1707, 0.835, 0.0001], ["Si", 0.0038, 0.9996, 0.9993], ["Si", 0.1688, 0.3348, 0.9974], ["Si", 0.3304, 0.6682, 0.0002], ["Si", 0.3436, 0.1695, 0.0003], ["Si", 0.503, 0.501, 0.9996], ["Si", 0.6651, 0.8319, 0.9991], ["Si", 0.5005, 0.9989, 0.0106], ["Si", 0.6699, 0.332, 0.9992], ["Si", 0.834, 0.6669, 0.9986], ["Si", 0.8332, 0.1602, 0.9992], ["C", 0.1661, 0.6669, 0.0142], ["C", 0.3345, 0.0004, 0.0153], ["C", 0.1719, 0.1685, 0.0123], ["C", 0.3342, 0.5009, 0.0127], ["C", 0.5004, 0.8317, 0.0147], ["C", 0.5058, 0.3358, 0.0138], ["C", 0.6685, 0.6679, 0.0132], ["C", 0.8343, 0.9969, 0.0132], ["C", 0.6694, 0.1659, 0.0142], ["C", 0.8348, 0.4999, 0.0128], ["C", 0.0018, 0.8327, 0.0132], ["C", 0.9999, 0.3312, 0.0123], ["Si", 0.1654, 0.6658, 0.0548], ["Si", 0.3321, 0.9998, 0.0563], ["Si", 0.1678, 0.1678, 0.054], ["Si", 0.3326, 0.4993, 0.0541], ["Si", 0.5001, 0.8318, 0.0561], ["Si", 0.5012, 0.3346, 0.0546], ["Si", 0.6677, 0.6672, 0.0543], ["Si", 0.834, 0.9991, 0.0544], ["Si", 0.6683, 0.1678, 0.0559], ["Si", 0.8334, 0.5005, 0.0541], ["Si", 0.9995, 0.8324, 0.0543], ["Si", 0.0006, 0.3328, 0.0539], ["C", 0.1667, 0.5, 0.0685], ["C", 0.3333, 0.8333, 0.0685], ["C", 0.1667, 1.0, 0.0685], ["C", 0.3333, 0.3333, 0.0685], ["C", 0.5, 0.6667, 0.0685], ["C", 0.5, 0.1667, 0.0685], ["C", 0.6667, 0.5, 0.0685], ["C", 0.8333, 0.8333, 0.0685], ["C", 0.6667, 1.0, 0.0685], ["C", 0.8333, 0.3333, 0.0685], ["C", 0.0, 0.6667, 0.0685], ["C", 0.0, 0.1667, 0.0685], ["Si", 0.1667, 0.5, 0.1098], ["Si", 0.3333, 0.8333, 0.1098], ["Si", 0.1667, 1.0, 0.1098], ["Si", 0.3333, 0.3333, 0.1098], ["Si", 0.5, 0.6667, 0.1098], ["Si", 0.5, 0.1667, 0.1098], ["Si", 0.6667, 0.5, 0.1098], ["Si", 0.8333, 0.8333, 0.1098], ["Si", 0.6667, 1.0, 0.1098], ["Si", 0.8333, 0.3333, 0.1098], ["Si", 0.0, 0.6667, 0.1098], ["Si", 0.0, 0.1667, 0.1098], ["C", 0.1667, 0.6667, 0.1235], ["C", 0.3333, 0.0, 0.1235], ["C", 0.1667, 0.1667, 0.1235], ["C", 0.3333, 0.5, 0.1235], ["C", 0.5, 0.8333, 0.1235], ["C", 0.5, 0.3333, 0.1235], ["C", 0.6667, 0.6667, 0.1235], ["C", 0.8333, 0.0, 0.1235], ["C", 0.6667, 0.1667, 0.1235], ["C", 0.8333, 0.5, 0.1235], ["C", 0.0, 0.8333, 0.1235], ["C", 0.0, 0.3333, 0.1235], ["Si", 0.1667, 0.6667, 0.1647], ["Si", 0.3333, 0.0, 0.1647], ["Si", 0.1667, 0.1667, 0.1647], ["Si", 0.3333, 0.5, 0.1647], ["Si", 0.5, 0.8333, 0.1647], ["Si", 0.5, 0.3333, 0.1647], ["Si", 0.6667, 0.6667, 0.1647], ["Si", 0.8333, 0.0, 0.1647], ["Si", 0.6667, 0.1667, 0.1647], ["Si", 0.8333, 0.5, 0.1647], ["Si", 0.0, 0.8333, 0.1647], ["Si", 0.0, 0.3333, 0.1647], ["C", 1.0, 0.5, 0.1783], ["C", 0.1667, 0.8333, 0.1783], ["C", 0.0, 0.0, 0.1783], ["C", 0.1667, 0.3333, 0.1783], ["C", 0.3333, 0.6667, 0.1783], ["C", 0.3333, 0.1667, 0.1783], ["C", 0.5, 0.5, 0.1783], ["C", 0.6667, 0.8333, 0.1783], ["C", 0.5, 1.0, 0.1783], ["C", 0.6667, 0.3333, 0.1783], ["C", 0.8333, 0.6667, 0.1783], ["C", 0.8333, 0.1667, 0.1783], ["Si", 1.0, 0.5, 0.2196], ["Si", 0.1667, 0.8333, 0.2196], ["Si", 0.0, 0.0, 0.2196], ["Si", 0.1667, 0.3333, 0.2196], ["Si", 0.3333, 0.6667, 0.2196], ["Si", 0.3333, 0.1667, 0.2196], ["Si", 0.5, 0.5, 0.2196], ["Si", 0.6667, 0.8333, 0.2196], ["Si", 0.5, 1.0, 0.2196], ["Si", 0.6667, 0.3333, 0.2196], ["Si", 0.8333, 0.6667, 0.2196], ["Si", 0.8333, 0.1667, 0.2196], ["C", 0.1667, 0.6667, 0.2333], ["C", 0.3333, 0.0, 0.2333], ["C", 0.1667, 0.1667, 0.2333], ["C", 0.3333, 0.5, 0.2333], ["C", 0.5, 0.8333, 0.2333], ["C", 0.5, 0.3333, 0.2333], ["C", 0.6667, 0.6667, 0.2333], ["C", 0.8333, 0.0, 0.2333], ["C", 0.6667, 0.1667, 0.2333], ["C", 0.8333, 0.5, 0.2333], ["C", 0.0, 0.8333, 0.2333], ["C", 0.0, 0.3333, 0.2333], ["H", 0.1667, 0.6667, 0.2566], ["H", 0.3333, 0.0, 0.2566], ["H", 0.1667, 0.1667, 0.2566], ["H", 0.3333, 0.5, 0.2566], ["H", 0.5, 0.8333, 0.2566], ["H", 0.5, 0.3333, 0.2566], ["H", 0.6667, 0.6667, 0.2566], ["H", 0.8333, 0.0, 0.2566], ["H", 0.6667, 0.1667, 0.2566], ["H", 0.8333, 0.5, 0.2566], ["H", 0.0, 0.8333, 0.2566], ["H", 0.0, 0.3333, 0.2566], ["O", 0.4403, 0.3806, 0.7895], ["O", 0.4815, 0.3844, 0.6896], ["O", 0.8445, 0.6659, 0.6326], ["La", 0.3965, 0.5826, 0.7936], ["O", 0.0046, 0.0675, 0.7896], ["O", 0.0817, 0.7612, 0.7469], ["O", 0.6575, 0.6977, 0.9023], ["La", 0.846, 0.6874, 0.7336], ["O", 0.3273, 0.1595, 0.6354], ["O", 0.1681, 0.3367, 0.9614], ["O", 0.6808, 0.2524, 0.8058], ["O", 0.0158, 0.8634, 0.9027], ["Sm", 0.3118, 0.9789, 0.7388], ["La", 0.0557, 0.1936, 0.7399], ["O", 0.8071, 0.8452, 0.7007], ["O", 0.938, 0.312, 0.8672], ["O", 0.8157, 0.9133, 0.8532], ["O", 0.3355, 0.6908, 0.9655], ["O", 0.1074, 0.7385, 0.8519], ["O", 0.6484, 0.43, 0.8615], ["O", 0.5688, 0.606, 0.8321], ["O", 0.3884, 0.3845, 0.9108], ["O", 0.9821, 0.9933, 0.6324], ["O", 0.2732, 0.4334, 0.7431], ["La", 0.8232, 0.9223, 0.9284], ["Sm", 0.7438, 0.2629, 0.7556], ["O", 0.8344, 0.6666, 0.9626], ["O", 0.3024, 0.9884, 0.7931], ["O", 0.8387, 0.1953, 0.6329], ["O", 0.6422, 0.8294, 0.9639], ["O", 0.9659, 0.3531, 0.7392], ["Sm", 0.5206, 0.0063, 0.7999], ["La", 0.6625, 0.6332, 0.6667], ["O", 0.5309, 0.185, 0.732], ["O", 0.716, 0.4643, 0.7562], ["O", 0.5005, 0.0138, 0.6337], ["Sm", 0.4147, 0.4187, 0.8625], ["La", 0.6836, 0.2341, 0.8676], ["Sm", 0.4632, 0.3633, 0.7385], ["La", 0.671, 0.475, 0.8069], ["O", 0.8738, 0.7129, 0.8124], ["Sm", 0.8333, 0.0403, 0.6652], ["O", 0.1484, 0.3269, 0.6317], ["O", 0.2467, 0.1468, 0.8576], ["La", 0.1678, 0.5818, 0.7346], ["O", 0.8122, 0.1415, 0.9639], ["O", 0.3859, 0.8128, 0.7516], ["O", 0.3065, 0.6375, 0.6317], ["La", 0.4158, 0.6062, 0.9305], ["O", 0.5354, 0.8206, 0.8152], ["O", 0.191, 0.8541, 0.9653], ["O", 0.6438, 0.0295, 0.6906], ["O", 0.0675, 0.1621, 0.6898], ["La", 0.0155, 0.1446, 0.86], ["O", 0.1543, 0.5806, 0.6848], ["La", 0.7747, 0.8712, 0.8006], ["O", 0.1755, 0.5915, 0.801], ["Sm", 0.0221, 0.6992, 0.9355], ["La", 0.6236, 0.4286, 0.9282], ["O", 0.4972, 0.1698, 0.9063], ["O", 0.369, 0.1629, 0.9657], ["O", 0.2505, 0.1517, 0.7474], ["O", 0.4733, 0.6734, 0.6907], ["O", 0.7076, 0.0339, 0.7673], ["La", 0.5562, 0.8238, 0.8672], ["La", 0.9635, 0.5461, 0.6552], ["La", 0.1357, 0.5257, 0.8514], ["O", 0.0161, 0.1607, 0.9091], ["La", 0.8406, 0.6998, 0.8676], ["La", 0.2858, 0.4306, 0.6701], ["La", 0.9326, 0.3139, 0.9293], ["La", 0.2406, 0.1685, 0.8026], ["O", 0.6463, 0.7009, 0.762], ["O", 0.6677, 0.8384, 0.6355], ["O", 0.3199, 0.9765, 0.6896], ["La", 0.1042, 0.7588, 0.8], ["O", 0.4972, 0.0107, 0.8496], ["O", 0.4811, 0.4995, 0.6331], ["O", 0.5079, 0.5005, 0.9643], ["O", 0.6756, 0.3118, 0.9641], ["O", 0.8401, 0.5714, 0.6905], ["La", 0.141, 0.0021, 0.6659], ["La", 0.214, 0.1691, 0.9327], ["O", 0.22, 0.3701, 0.8318], ["O", 0.1546, 0.8111, 0.6344], ["La", 0.6044, 0.8544, 0.7283], ["O", 0.3477, 0.5888, 0.8769], ["O", 0.6862, 0.3536, 0.6346], ["La", 0.5164, 0.0185, 0.9392], ["O", 0.3766, 0.8444, 0.9064], ["O", 0.6989, 0.0511, 0.9056], ["La", 0.3929, 0.8149, 0.6654], ["O", 0.0069, 0.0018, 0.9639], ["La", 0.2832, 0.9562, 0.8757], ["O", 0.0095, 0.5072, 0.9636], ["O", 0.864, 0.4939, 0.9083], ["La", 0.5447, 0.1968, 0.6727]]}, "definitions": "The barrier for holes is the channel's valence edge less the insulator's, and that for electrons is the insulator's conduction edge less the channel's. By our own rule, the glass's valence edge passes over one filled level for every 20 anions, which in oxides usually puts it 0.2 to 0.7 eV under the highest, and with nitrogen can put it further. Its conduction edge passes over up to as many empty levels that are spread over fewer than ten atoms.", "notes_on_the_results": {"caveats": ["Half or more of this design's stacks partly crystallised, so its mean barriers aren't those of a wholly amorphous insulator."]}, "run_times": ["r²SCAN and HSE06 on the channel's crystal in our DFT code (8 atoms): 8 s on 16 vCPUs (Intel Xeon).", "melt, quench and vibrations of the glass with PET-MAD, 6 runs (90 atoms): 1,674 to 1,742 s each on 4 vCPUs (AMD EPYC).", "r²SCAN relaxation of the glass in our DFT code, 6 runs (90 atoms): 443 to 1,576 s each on 16 vCPUs (AMD EPYC, Intel Xeon).", "levels of the glass in our DFT code, once with HSE06 and twice with dielectric-dependent PBE0, 6 runs (90 atoms): 306 to 807 s each on 16 vCPUs (AMD EPYC, Intel Xeon).", "melt and quench of the insulator on the channel with PET-MAD, 10 runs (265 atoms): 685 to 6,556 s each on 16 vCPUs (AMD EPYC, Intel Xeon).", "r²SCAN relaxation of the stack in our DFT code, 10 runs (361 atoms): 287 to 1,884 s each on 16 vCPUs (AMD EPYC, Intel Xeon)."]}